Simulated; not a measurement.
{"formula": "La2Rh3GaSi4", "space_group": "P-4m2", "property": "relaxed structure and formation energy", "method": {"name": "r²SCAN", "program": "dft", "known_error": "On alloys and other crystals with few anions or none in our tests, it missed measured formation enthalpies by 0.05 eV per atom and volumes by 1.5% on average. Its competing phases and elements may have used any of our builds. Put on one zero, their energies agreed within 0.13 meV per atom in nine of ten, but about one magnetic run in fifty ended in another state."}, "notes": ["A learned potential took the relaxation's first steps, and DFT finished it. No distortion of lower symmetry was looked for, except any that an order of spins or orbitals brings, so the crystal may be unstable against one.", "The hull is built from a list of measured and predicted phases of these elements, in the same method. Most of those were relaxed by a learned potential and then loosely by DFT, which in a few left the potential's cell as it was.", "In our tests the cohesive energies of 22 transition metals missed by 0.4 eV per atom on average, and a compound carries its elements' errors in proportion.", "The states at the Fermi level are averaged over about 0.1 eV.", "A label such as Rh1 counts that element's sites, in the structure's order.", "The formation energy is relative to double hcp La, fcc Rh, α-Ga and diamond Si.", "Our list of phases has no other structure of this formula, so none was compared."], "values": {"formation_energy_eV_per_atom": -0.936, "energy_above_hull_meV_per_atom": 60, "cohesive_energy_eV_per_atom": 5.51, "band_gap_eV": 0.0, "states_at_fermi_level_per_eV_per_atom": 0.51, "unenhanced_sommerfeld_coefficient_mJ_per_K2_per_mol_of_atoms": 1.21, "density_g_per_cm3": 7.13, "volume_Å3_per_atom": 17.91, "magnetic_order": "none", "dimensions_of_bonding": 3, "is_polar": false, "nearest_neighbours_Å": {"Rh–Si": 2.42, "Ga–Si": 2.54, "La–Si": 3.2}, "neighbours": {"La": "8 Si (4 at 3.20 and 4 at 3.24 Å), 6 Rh (4 at 3.24 and 2 at 3.33 Å) and 2 Ga at 3.33 Å", "Rh1": "4 Si at 2.54 Å, 4 Ga at 2.98 Å and 4 La at 3.33 Å", "Rh2": "5 Si (1 at 2.42 and 4 at 2.43 Å) and 4 La at 3.24 Å", "Ga": "4 Si at 2.54 Å, 4 Rh at 2.98 Å and 4 La at 3.33 Å", "Si1 and Si2": "4 Rh at 2.43 Å, 4 Si at 2.98 Å and 4 La at 3.24 Å", "Si3": "3 Rh (1 at 2.42 and 2 at 2.54 Å), 2 Ga at 2.54 Å and 4 La at 3.20 Å"}, "shortest_distances_of_other_pairs_Å": {"Rh–Rh": 3.83}, "lowest_mixture_of_other_formulas": [{"formula": "La2Rh3Si5", "space_group": "Ibam", "share_of_atoms": 0.531, "formation_energy_eV_per_atom": -0.997, "structure_is_from": "the Materials Project"}, {"formula": "LaRh2Si2", "space_group": "I4/mmm", "share_of_atoms": 0.336, "formation_energy_eV_per_atom": -1.129, "structure_is_from": "the Materials Project"}, {"formula": "La2RhGa10", "space_group": "I4/mmm", "share_of_atoms": 0.081, "formation_energy_eV_per_atom": -0.608, "structure_is_by_analogy": true}, {"formula": "La3Ga8", "space_group": "Immm", "share_of_atoms": 0.052, "formation_energy_eV_per_atom": -0.727, "structure_is_from": "Alexandria"}], "energy_above_that_mixture_meV_per_atom": 60}, "structure": {"cell": {"a": 4.217, "c": 10.069}, "sites": [["La", "2g", 0, 0.5, 0.2557], ["Rh", "1a", 0, 0, 0], ["Rh", "2g", 0, 0.5, 0.6195], ["Ga", "1b", 0.5, 0.5, 0], ["Si", "1c", 0.5, 0.5, 0.5], ["Si", "1d", 0, 0, 0.5], ["Si", "2g", 0, 0.5, 0.8599]], "relaxed_in": "r²SCAN", "before_relaxation": {"source": "a calculated one from the Alexandria database", "space_group": "P-4m2", "cell": {"a": 4.243, "c": 10.058}, "sites": [["La", "2g", 0, 0.5, 0.2557], ["Rh", "1a", 0, 0, 0], ["Rh", "2g", 0, 0.5, 0.6193], ["Ga", "1b", 0.5, 0.5, 0], ["Si", "1c", 0.5, 0.5, 0.5], ["Si", "1d", 0, 0, 0.5], ["Si", "2g", 0, 0.5, 0.8588]]}}, "notes_on_the_results": {"notes": ["No lower state came from starting with parallel or opposed spins."]}, "run_times": {"relaxation_and_ground_state": ["The learned potential PET-MAD, first guess at the structure, which DFT may not use (10 atoms): 11 s on 4 vCPUs (AMD EPYC).", "r²SCAN single point, 8 runs (10 atoms): from 9 s (196 k-points, light settings) to 22 s (196 k-points, spin-polarised, light settings) on 4 vCPUs, summing to 1.9 min.", "r²SCAN single point, 3 runs (20 atoms, spin-polarised, light settings): from 15 s (100 k-points) to 22 s (128 k-points) on 16 vCPUs (AMD EPYC), summing to 53 s.", "r²SCAN relaxation (10 atoms, 256 k-points, 5 steps): 8 s on 16 vCPUs (AMD EPYC).", "r²SCAN single point with band energies (10 atoms, 256 k-points, bands at 126 k-points): 10 s on 16 vCPUs (AMD EPYC).", "Together these used 27 vCPU-minutes."]}}